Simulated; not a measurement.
{"material": "amorphous C₄₂H₂₉Si₂₉ at 2.321 g/cm³", "nominal_atomic_percent": {"C": 42.0, "H": 29.0, "Si": 29.0}, "how_its_cells_were_made": "Learned potentials (NEPs) cooled 6 melts of about 124 atoms (starting temperature 3400 to 4000 K) at 7.4 to 31 K/ps, at the stated density. Of several coolings of each, the amorphous one of lowest energy was annealed by the learned potential PET-MAD. The amorphous ones were 6 from the NEP fitted to PBEsol. VASP, in r²SCAN+rVV10 without spin, then relaxed each glass's atoms at 0 K. Springs hindered gas molecules from forming while it was hot. The density is an input. So fast a quench leaves far more dangling bonds than a real film has, and the composition may really crystallise or unmix.", "cell": "Number 5 of 6. One cell's values scatter about the glass's.", "atoms_in_the_cell": {"C": 53, "H": 36, "Si": 36}, "structure": {"method": "A learned potential's quench, last relaxed in r²SCAN+rVV10 by our DFT code.", "cubic_cell_side_angstrom": 10.641, "positions_angstrom": {"C": [[1.46, 3.2, 2.26], [6.24, 1.34, 0.0], [0.02, 9.0, 5.39], [2.97, 5.62, 9.62], [6.73, 1.37, 6.48], [8.0, 3.53, 8.12], [4.05, 3.55, 0.87], [1.05, 1.49, 8.3], [8.39, 5.0, 5.15], [3.88, 8.14, 3.72], [9.06, 2.17, 3.49], [2.84, 10.04, 6.05], [8.6, 7.98, 8.17], [1.56, 6.33, 5.23], [9.41, 8.68, 2.7], [5.98, 5.59, 10.42], [4.29, 0.92, 3.97], [3.75, 3.31, 4.34], [6.65, 7.34, 2.5], [4.11, 2.26, 3.25], [1.04, 9.15, 8.46], [6.44, 1.69, 1.53], [9.12, 6.25, 4.49], [3.55, 6.97, 9.15], [7.23, 10.33, 3.03], [9.76, 10.1, 5.04], [1.09, 4.23, 6.49], [9.6, 2.29, 6.38], [1.13, 4.83, 5.03], [7.78, 9.44, 0.23], [10.29, 7.6, 10.54], [5.71, 8.81, 8.78], [4.42, 9.72, 9.12], [4.93, 9.84, 1.52], [5.2, 6.1, 5.21], [8.66, 0.28, 8.66], [1.3, 1.72, 4.95], [6.92, 8.54, 5.16], [0.27, 6.52, 7.27], [8.62, 5.59, 1.6], [9.47, 1.2, 0.9], [2.28, 8.64, 0.63], [1.67, 6.92, 6.63], [1.94, 5.59, 0.15], [3.58, 5.59, 2.79], [6.35, 4.34, 2.96], [10.46, 0.05, 0.39], [9.35, 4.5, 2.34], [1.84, 9.98, 2.93], [2.89, 0.88, 0.44], [4.56, 3.5, 8.36], [0.06, 4.97, 7.34], [0.98, 6.92, 2.71]], "H": [[2.11, 4.46, 6.85], [5.93, 0.88, 7.04], [3.97, 2.88, 5.33], [6.97, 3.87, 8.18], [2.84, 0.22, 6.77], [4.8, 1.09, 4.93], [5.6, 8.45, 7.75], [2.45, 1.47, 10.26], [4.24, 10.38, 8.27], [6.47, 9.38, 5.71], [5.92, 5.81, 5.97], [5.3, 2.71, 8.29], [4.29, 6.43, 5.74], [6.08, 2.25, 10.07], [3.56, 3.05, 8.25], [4.09, 6.28, 2.08], [2.52, 6.59, 7.21], [3.84, 6.88, 8.09], [0.18, 4.63, 8.38], [6.83, 5.25, 9.81], [9.53, 6.84, 0.01], [3.65, 8.92, 4.43], [8.59, 8.28, 7.12], [8.18, 6.97, 8.22], [7.24, 7.82, 5.9], [8.51, 3.79, 9.06], [7.4, 5.3, 5.45], [8.97, 5.71, 0.59], [1.07, 5.01, 10.46], [4.7, 4.18, 7.52], [4.99, 7.82, 0.58], [2.46, 5.16, 8.76], [6.32, 2.31, 6.08], [2.09, 1.22, 8.5], [3.84, 9.6, 6.1], [6.98, 0.75, 5.62]], "Si": [[5.66, 7.57, 4.11], [8.28, 9.43, 4.14], [10.06, 1.35, 4.85], [2.99, 2.23, 1.67], [10.31, 7.16, 5.57], [1.49, 8.92, 6.64], [0.5, 8.65, 3.37], [2.75, 8.66, 9.44], [9.12, 4.09, 6.68], [5.25, 7.28, 9.89], [8.5, 7.05, 2.86], [2.63, 4.6, 1.56], [8.26, 1.72, 7.51], [2.5, 0.34, 4.43], [1.19, 7.16, 0.85], [6.71, 5.66, 1.6], [8.14, 3.85, 3.63], [1.89, 3.31, 4.14], [7.58, 9.26, 9.02], [4.79, 4.81, 3.95], [0.77, 2.34, 6.74], [1.54, 10.35, 1.08], [6.64, 9.06, 1.66], [5.41, 3.06, 2.05], [8.01, 0.68, 10.36], [10.17, 2.81, 1.99], [10.42, 7.77, 8.68], [8.12, 1.12, 2.3], [9.5, 9.08, 0.8], [3.39, 9.04, 2.15], [10.57, 5.46, 3.55], [4.64, 0.18, 10.63], [4.45, 4.46, 9.99], [5.58, 0.4, 2.74], [0.02, 0.14, 9.01], [2.56, 6.79, 3.72]]}}, "density": {"method": "It's an input.", "g_per_cm3": 2.32}, "pressure": {"method": "The static pressure at that density, in r²SCAN+rVV10 by our DFT code.", "known_error": "It was within 1.5 GPa of VASP's in 19 films. It depends on the quench, and isn't a prediction of a deposited film's stress.", "gpa": -0.7}, "thermal_conductivity": {"method": "Calculated by the harmonic theory of Allen and Feldman, in r²SCAN+rVV10 without spin, by our plane-wave PAW DFT code. That relaxed the cell's atoms again at its volume, to 0.003 eV/Å, and found its force constants by perturbation theory, at 500 eV and the k-point (¼, ¼, ¼). They were interpolated to 4×4×4 wavevectors. The long-ranged forces of the Born charges are left out in this cell, where the filled and empty levels at that k-point, which may be a defect's, lie within 0.5 eV, and the levels there are smeared by 0.05 eV. A mode's diffusivity sums its couplings to the others by the heat flux, and we gave that sum's delta function a Gaussian's standard deviation of 1.8 meV, which is four spacings of the lower half of the modes. The modes have Bose–Einstein statistics, and the structure is frozen at every temperature. Anharmonicity, the long free paths of sound waves, any electrons' heat and a film's interfaces are left out.", "known_error": "It failed its check, and can read far too low. For 17 films of silicon nitride, silicon and carbon at room temperature, it gave a median 0.7 of the measured value, and 0.4 to 1.0 for eight in ten. It told them apart no better than one constant does. Hydrogenated silicon came out at a third of the measured value, and a bulk diamond-like carbon at under a tenth. Three carbon films read 0.8 to 1.5 at room temperature, and 0.4 to 0.9 at 100 K.", "cautions": ["Some of these results are doubtful; see the notes after them."], "at_300_k_w_per_m_k": 0.899, "along_x_y_and_z_at_300_k_w_per_m_k": [1.05, 1.03, 0.621], "by_temperature_w_per_m_k": {"100 K": 0.374, "150 K": 0.575, "200 K": 0.721, "250 K": 0.824, "300 K": 0.899, "400 K": 0.994, "500 K": 1.05, "600 K": 1.08}, "notes_on_the_results": {"cautions": ["In this cell, halving or doubling the Gaussian changes the value at 100 K by 19%."]}}, "run_times": ["r²SCAN+rVV10 relaxation, perturbation theory and Allen–Feldman sums in our DFT code (125 atoms): 645 s on 16 vCPUs (AMD EPYC)."]}